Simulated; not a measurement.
{"formula": "K6H2ClF3", "space_group": "C2/m", "property": "electric field gradients and quadrupole couplings", "method": {"name": "r²SCAN", "program": "dft", "known_error": "In our tests on 74 crystals, 83 quadrupole couplings of various elements lay typically 10% from the measured ones, and within 25% four times in five, though small ones can be far off."}, "notes": ["The gradients are for atoms at rest. Vzz is the tensor's principal value of largest size. A coupling is the size of eQVzz/h, for the isotope's tabulated quadrupole moment Q (Stone, IAEA, INDC(NDS)-0833, 2021). A site's number counts its element's sites in the structure's order.", "Our tests had no ²H.", "The remaining notes are on the crystal's structure and ground state.", "The gap in r²SCAN is typically 20 to 30% too narrow, by our tests."], "caution": "Some of these results are doubtful; see the notes after them.", "structure": {"cell": {"a": 17.314, "b": 3.959, "c": 7.952, "beta": 103.48}, "sites": [["K", "4i", 0.1646, 0, 0.5896], ["K", "4i", 0.1768, 0, 0.0806], ["K", "4i", 0.4955, 0, 0.2786], ["H", "4i", 0.3316, 0, 0.6622], ["Cl", "2a", 0, 0, 0], ["F", "2c", 0, 0, 0.5], ["F", "4i", 0.3331, 0, 0.1712]], "relaxed_in": "r²SCAN", "starting_structure": "a calculated one from the Alexandria database"}, "values": {"sites": {"K1": {"Vzz_1e21_V_per_m2": 0.25, "asymmetry": 0.43, "isotope": "39K", "quadrupole_coupling_size_MHz": 0.364, "highest_NQR_line_MHz": 0.188}, "K2": {"Vzz_1e21_V_per_m2": -1.36, "asymmetry": 0.09, "isotope": "39K", "quadrupole_coupling_size_MHz": 1.99, "highest_NQR_line_MHz": 0.996}, "K3": {"Vzz_1e21_V_per_m2": 1.01, "asymmetry": 0.61, "isotope": "39K", "quadrupole_coupling_size_MHz": 1.47, "highest_NQR_line_MHz": 0.778}, "H": {"Vzz_1e21_V_per_m2": 0.019, "asymmetry": 0.66, "isotope": "2H", "quadrupole_coupling_size_MHz": 0.0013, "highest_NQR_line_MHz": 0.0012}, "Cl": {"Vzz_1e21_V_per_m2": 0.95, "asymmetry": 0.93, "Vzz_axis": "at 60° to its shortest bond (to K)", "isotope": "35Cl", "quadrupole_coupling_size_MHz": 1.87, "highest_NQR_line_MHz": 1.06}, "F1": {"Vzz_1e21_V_per_m2": 0.69, "asymmetry": 0.82}, "F2": {"Vzz_1e21_V_per_m2": -0.62, "asymmetry": 0.09}}}, "ground_state": {"method": "r²SCAN", "program": "dft", "energy_above_hull_meV_per_atom": 29, "magnetic_order": "none"}, "notes_on_the_results": {"notes": ["By Löwdin's projections, Cl's p orbital along the axis of Vzz holds 1.93 electrons, and the two across it 1.94 each on average. These counts move charge from anions to cations, so they compare only between sites with like neighbours, and to about 0.03 electron. In our tests an imbalance of under 0.2 electron followed the gradient poorly.", "Where the asymmetry is near 1, Vzz's sign and axis say little."]}, "run_times": {"this_property": ["r²SCAN single point with electric field gradients (12 atoms, 160 k-points): 21 s on 4 vCPUs (Intel Xeon).", "r²SCAN single point (12 atoms, 160 k-points): 25 s on 4 vCPUs (Intel Xeon).", "Together these used 3.1 vCPU-minutes."]}}